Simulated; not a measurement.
{"material": "amorphous Si₈₂P₁₃Al₅ oxide", "family": "silicate glasses and oxynitrides", "design": {"base": "Si", "second": "Al", "second_percent": 5, "third": "P", "third_percent": 13, "fourth": null, "fourth_percent": 0, "nitrogen": 0}, "nominal_atomic_percent": {"Al": 1.64, "O": 67.11, "P": 4.28, "Si": 26.97}, "method": "One cell of this glass, which learned potentials quenched from the melt and DFT then relaxed. One cell's values scatter about the glass's. Springs kept the hot anions from pairing. So fast a quench leaves more disorder than a real glass has, and the composition may really crystallise or unmix. VASP then calculated the cells in r²SCAN+rVV10 at one k-point, without spin. A cell counts as relaxed if no force is over 0.15 eV/Å. A learned potential proposes how the ions follow a strain or a field, and directions in which it slides are pinned. That can leave one cell's modulus a fifth too high. The moduli are Voigt's averages, an upper bound. Neighbours are counted within 1.32 times the cation's usual distance to its three nearest anions, and their means are over the cations. The mean bond length averages each kind of bond's median. The formation energy is from the elements' crystals and molecules, whose runs had their own cutoff and k-meshes, with no correction. The electrons' responses are plain r²SCAN's. The spectrum is of independent electrons on a finer mesh, with the empty bands raised by HSE06's shift. Tauc's line is fitted where α is 30,000 to 200,000 per cm, and no gap is given where it ends well below the cells' lowest transitions. The index is at 633 nm, from ε∞ in a finite field, with that spectrum's dispersion.", "check_against_measurements": {"summary": "Against measurements on dense films and bulk glasses of oxides and oxynitrides, this method's mean error, and its root-mean-square error in a change, were: density 1% low and 5% (45 cases); Young's modulus 18% low and 21% (29 cases); index 1% high and 3% (34 cases); dielectric constant κ 3% low and 37% (76 cases); Tauc gap 13% low and 23% (31 cases, and 1 with no value). Over amorphous materials of all sorts, they were 1% high and 2% for 50 bond lengths, and 1% high and 13% for 53 coordination numbers. No formation energy or thermal conductivity was compared.", "properties": {"density": {"bar": "met", "least_change_taken_as_resolved": "12%"}, "Young's modulus": {"bar": "missed, with an error in a change of 21% (23% among films), against a bar of 11% and 64% for predicting no change", "least_change_taken_as_resolved": "26%"}, "refractive index": {"bar": "missed, with an error in a change of 4.1% among films, against a bar of 3.5% and 19% for predicting no change", "least_change_taken_as_resolved": "7%"}, "dielectric constant κ": {"bar": "missed, with an error in a change of 37% (45% among films), against a bar of 15% and 90% for predicting no change", "least_change_taken_as_resolved": "45%"}, "Tauc gap": {"bar": "missed, with an error in a change of 23%, against a bar of 9% and 39% for predicting no change", "least_change_taken_as_resolved": "26%"}, "mean bond length": {"bar": "missed, with an error in a change of 2.7% among films, against a bar of 2% and 22% for predicting no change", "least_change_taken_as_resolved": "4%"}, "mean coordination number": {"bar": "missed, with an error in a change of 13% (15% among films), against a bar of 10% and 69% for predicting no change", "least_change_taken_as_resolved": "17%"}}}, "atoms_in_the_cell": {"Al": 2, "O": 67, "P": 4, "Si": 27}, "density_g_per_cm3": 2.23, "youngs_modulus_gpa": 61.361, "mean_coordination": 4.0, "mean_bond_length_angstrom": 1.615, "formation_energy_ev_per_atom": -2.893, "bulk_modulus_gpa": 32.963, "shear_modulus_gpa": 25.787, "failures": [], "structure_from_the_learned_potential": {"cubic_cell_side_angstrom": 11.46, "positions_angstrom": {"Al": [[8.46, 2.993, 3.925], [3.132, 3.405, 10.078]], "O": [[1.953, 8.489, 0.629], [8.612, 4.964, 0.011], [5.372, 5.279, 3.522], [1.773, 3.736, 9.13], [7.548, 3.959, 2.828], [2.472, 1.339, 1.435], [7.168, 2.663, 0.01], [9.37, 8.312, 3.839], [0.623, 4.082, 6.831], [3.518, 9.852, 7.537], [3.645, 7.176, 7.747], [5.334, 3.241, 1.696], [3.13, 8.66, 9.812], [7.556, 3.192, 5.487], [1.047, 10.562, 1.847], [10.884, 8.431, 1.611], [9.65, 2.673, 0.802], [9.791, 4.37, 7.633], [2.861, 9.544, 5.027], [1.467, 7.352, 5.577], [10.679, 8.633, 6.164], [8.838, 1.935, 7.252], [6.908, 0.812, 6.065], [6.654, 10.282, 1.361], [6.606, 2.717, 7.725], [6.129, 10.318, 10.106], [7.203, 7.097, 10.661], [8.538, 6.533, 8.555], [2.955, 3.667, 0.237], [4.534, 2.852, 9.327], [5.405, 9.893, 5.701], [6.923, 10.726, 4.06], [8.94, 10.989, 2.361], [8.902, 1.344, 4.223], [10.451, 10.65, 4.476], [1.436, 8.324, 3.201], [10.429, 5.496, 5.479], [3.652, 0.41, 5.853], [5.31, 0.824, 0.29], [2.939, 3.656, 2.794], [6.694, 10.424, 7.658], [10.556, 6.182, 2.931], [8.954, 3.086, 9.722], [2.181, 10.893, 10.981], [4.324, 9.763, 0.412], [8.315, 11.421, 9.406], [0.211, 1.06, 0.199], [0.674, 3.26, 1.523], [0.982, 4.74, 4.081], [5.381, 6.451, 5.919], [3.366, 4.902, 5.113], [6.146, 7.393, 8.401], [11.111, 2.258, 8.456], [1.311, 8.492, 7.91], [10.04, 3.673, 3.73], [8.575, 7.183, 1.5], [4.264, 2.819, 6.682], [7.976, 8.919, 9.182], [8.328, 9.743, 5.867], [5.149, 4.972, 8.031], [1.963, 1.758, 7.398], [6.905, 1.234, 2.294], [3.682, 7.252, 4.065], [11.363, 6.396, 7.52], [6.383, 5.666, 1.192], [10.969, 1.198, 2.671], [2.276, 2.526, 4.988]], "P": [[7.457, 2.131, 6.558], [7.545, 7.412, 9.154], [7.323, 10.409, 9.041], [10.897, 5.092, 6.866]], "Si": [[6.155, 1.983, 1.072], [1.485, 0.222, 0.757], [7.333, 11.134, 2.58], [3.898, 10.283, 6.024], [1.035, 2.921, 7.987], [2.907, 8.545, 8.242], [11.037, 2.077, 1.316], [5.117, 3.36, 7.934], [2.906, 9.44, 11.184], [9.678, 9.339, 5.072], [5.103, 6.505, 7.511], [4.487, 5.977, 4.642], [8.59, 3.362, 11.268], [9.856, 0.324, 3.458], [0.941, 8.946, 1.813], [7.727, 6.229, 0.502], [2.384, 8.117, 4.461], [9.819, 7.553, 2.473], [10.87, 4.977, 3.924], [6.148, 4.523, 2.331], [5.636, 10.677, 0.169], [0.445, 7.795, 6.749], [2.37, 3.964, 4.258], [6.903, 10.572, 5.763], [9.633, 2.855, 8.335], [2.285, 2.97, 1.501], [3.068, 1.841, 6.207]]}}, "structure_relaxed_by_dft": {"cubic_cell_side_angstrom": 11.436, "positions_angstrom": {"Al": [[8.433, 2.99, 3.904], [3.148, 3.44, 10.062]], "O": [[1.942, 8.456, 0.645], [8.597, 4.951, 0.001], [5.358, 5.285, 3.494], [1.783, 3.729, 9.11], [7.524, 3.952, 2.801], [2.471, 1.356, 1.392], [7.134, 2.664, 0.01], [9.33, 8.3, 3.835], [0.619, 4.06, 6.813], [3.522, 9.847, 7.548], [3.651, 7.17, 7.718], [5.3, 3.223, 1.697], [3.129, 8.608, 9.807], [7.53, 3.186, 5.461], [1.054, 10.55, 1.841], [10.84, 8.43, 1.606], [9.612, 2.659, 0.821], [9.769, 4.35, 7.627], [2.84, 9.505, 5.052], [1.458, 7.305, 5.576], [10.653, 8.595, 6.157], [8.828, 1.927, 7.214], [6.884, 0.818, 6.054], [6.653, 10.251, 1.352], [6.608, 2.716, 7.705], [6.111, 10.288, 10.082], [7.208, 7.08, 10.609], [8.565, 6.559, 8.507], [2.956, 3.716, 0.24], [4.539, 2.848, 9.324], [5.393, 9.855, 5.691], [6.916, 10.697, 4.055], [8.936, 10.969, 2.355], [8.884, 1.343, 4.217], [10.44, 10.623, 4.474], [1.395, 8.323, 3.218], [10.396, 5.47, 5.477], [3.654, 0.404, 5.824], [5.286, 0.812, 0.288], [2.934, 3.649, 2.794], [6.673, 10.415, 7.648], [10.533, 6.181, 2.928], [8.931, 3.055, 9.705], [2.171, 10.854, 10.944], [4.311, 9.729, 0.428], [8.281, 11.418, 9.393], [0.193, 1.055, 0.192], [0.669, 3.265, 1.506], [0.98, 4.739, 4.074], [5.386, 6.447, 5.888], [3.369, 4.89, 5.113], [6.163, 7.38, 8.362], [11.095, 2.24, 8.445], [1.313, 8.473, 7.902], [10.012, 3.666, 3.707], [8.536, 7.162, 1.502], [4.266, 2.805, 6.67], [7.962, 8.92, 9.162], [8.314, 9.729, 5.873], [5.148, 4.964, 8.009], [1.97, 1.739, 7.389], [6.892, 1.228, 2.288], [3.653, 7.231, 4.037], [11.338, 6.366, 7.519], [6.347, 5.642, 1.146], [10.964, 1.202, 2.679], [2.263, 2.52, 4.983]], "P": [[7.445, 2.13, 6.535], [7.554, 7.41, 9.113], [7.301, 10.398, 9.026], [10.873, 5.069, 6.859]], "Si": [[6.127, 1.973, 1.069], [1.481, 0.228, 0.736], [7.326, 11.105, 2.574], [3.889, 10.258, 6.024], [1.042, 2.905, 7.973], [2.907, 8.529, 8.234], [11.01, 2.077, 1.319], [5.115, 3.351, 7.921], [2.895, 9.402, 11.169], [9.659, 9.316, 5.073], [5.106, 6.495, 7.48], [4.477, 5.971, 4.623], [8.566, 3.345, 11.246], [9.849, 0.326, 3.459], [0.924, 8.935, 1.817], [7.705, 6.212, 0.485], [2.359, 8.09, 4.462], [9.783, 7.544, 2.469], [10.842, 4.97, 3.917], [6.12, 4.514, 2.307], [5.62, 10.644, 0.171], [0.445, 7.764, 6.751], [2.364, 3.959, 4.257], [6.886, 10.549, 5.763], [9.615, 2.83, 8.321], [2.283, 2.988, 1.488], [3.066, 1.83, 6.192]]}}, "run_times": ["melt and quench on the learned potential PET-MAD-S 1.6 (with VASP's single points, to correct its pressure), 6 runs (100 to 101 atoms): 7,460 to 8,152 s each on 4 vCPUs (AMD EPYC).", "r²SCAN+rVV10 relaxation in VASP, 6 runs (100 to 101 atoms): 239 to 977 s each on 16 vCPUs (AMD EPYC, Intel Xeon).", "r²SCAN response to a field in VASP, 4 runs (100 to 101 atoms): 810 to 1,958 s each on 16 vCPUs (AMD EPYC, Intel Xeon).", "r²SCAN+rVV10 force constants in VASP, 4 runs (100 to 101 atoms): 656 to 1,078 s each on 16 vCPUs (AMD EPYC, Intel Xeon).", "r²SCAN+rVV10 elastic constants in VASP, 6 runs (100 to 101 atoms): 662 to 1,208 s each on 16 vCPUs (AMD EPYC, Intel Xeon).", "HSE06 levels in VASP, 4 runs (100 to 101 atoms): 146 to 202 s each on 16 vCPUs (AMD EPYC, Intel Xeon).", "r²SCAN optical spectrum in VASP, 4 runs (100 to 101 atoms): 492 to 904 s each on 16 vCPUs (AMD EPYC, Intel Xeon).", "r²SCAN response to a field in VASP (again, by damped steps, as the Born charges had missed their sum rule), 2 runs (100 to 101 atoms): 2,487 to 3,871 s each on 16 vCPUs (AMD EPYC)."]}